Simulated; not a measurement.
{"formula": "HfNCl", "space_group": "R-3m", "property": "band gap", "method": {"name": "HSE06, without phonons or spin–orbit coupling, but for the values that name the coupling", "program": "dft", "known_error": "In our tests on 150 semiconductors to which it gave 1 to 4 eV, HSE06 missed the measured gap by 0.3 eV on average, and was up to about 1 eV too narrow in ionic ones."}, "notes": ["HSE06's band edges were sought on its k-mesh, at points where the ground state's bands lie at or near their edges, and where its own levels pointed to a narrower gap. So a place that symmetry doesn't fix is usually taken from those bands, and is only rough.", "The change that spin–orbit coupling makes to the gap is from HSE06 made self-consistent with it.", "Coordinates of k are in the reciprocal axes of the conventional cell."], "structure": {"cell": {"a": 3.565, "c": 27.67}, "sites": [["Hf", "6c", 0, 0, 0.1196], ["N", "6c", 0, 0, 0.1976], ["Cl", "6c", 0, 0, 0.3878]], "relaxed_in": "r²SCAN+rVV10", "starting_structure": "a calculated one from the Materials Project"}, "values": {"band_gap_eV": 3.2, "gap_type": "indirect", "valence_top_at": "Γ", "conduction_bottom_at": "near k = (0.33, 0.33, 0)", "least_direct_gap_eV": 3.64, "least_direct_gap_at": "near k = (0.33, 0.33, 0)", "band_gap_with_spin_orbit_eV": 3.19, "least_direct_gap_with_spin_orbit_eV": 3.62}, "measured": ["Measured: band gap 3.5 eV (β, indirect, approximate).", "Measured: smallest direct gap 4.0 eV (powder, optical spectroscopy)."], "ground_state": {"method": "r²SCAN+rVV10", "program": "dft", "energy_above_hull_meV_per_atom": 0, "band_gap_eV": 2.48, "band_gap_with_spin_orbit_eV": 2.46, "magnetic_order": "none"}, "run_times": {"this_property": ["HSE06 single point with band energies, 2 runs (6 atoms): 9 s (49 k-points, bands at 1 k-point) and 13 s (100 k-points, bands at 2 k-points) on 16 vCPUs (AMD EPYC).", "HSE06+SOC single point with band energies (6 atoms, 49 k-points, bands at 1 k-point): 49 s on 16 vCPUs (AMD EPYC).", "Together these used 19 vCPU-minutes."]}}